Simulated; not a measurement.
{"formula": "Zn5In2S8", "space_group": "I-4m2", "property": "phonon spectrum", "method": {"name": "harmonic phonons by finite displacements in r²SCAN", "program": "The DFT code for the forces and phonopy 4.13 for the interpolation, with our own scripts for the force constants and sums", "known_error": "In our tests of r²SCAN on insulators without moments, the highest optical frequency at Γ, without any longitudinal shift, was typically 1.3% from the measured one (91 crystals) and the entropy at 298 K 1.2% (62), with nine in ten within about 6 and 4%, but one soft polar mode was 30% too low."}, "notes": ["The force constants are from frozen waves at 4 distinct wavevectors, on a superlattice that is at least 15 Å across.", "The LO–TO splitting is from Born charges and ε∞ found by perturbation theory with r²SCAN.", "The optical frequencies at Γ are without the shift of the longitudinal modes.", "The sums over the modes are given whether or not the crystal survives to each temperature, and leave out anharmonicity and thermal expansion.", "An instability between the calculated wavevectors could be missed, as could a weak one to a uniform strain.", "The Debye temperature is that of a Debye spectrum with the same mean frequency, and can lie far from the usual one, which rests on the sound waves.", "The dispersion's lines are in the reciprocal axes of the conventional cell, and run from Γ up to the wave that doubles the primitive cell. A point with * is interpolated, which is least sure for the lowest branches, and can make a real mode imaginary. At ζ = 0 the longitudinal modes have their shift for that direction.", "Wavevectors q are in the reciprocal axes of the conventional cell.", "The remaining notes are on the crystal's structure and ground state.", "The gap in r²SCAN is typically 20 to 30% too narrow, by our tests."], "values": {"has_imaginary_modes": false, "highest_frequency_cm-1": 358, "optical_frequencies_at_gamma_cm-1": [52, 52, 58, 61, 76, 76, 78, 78, 82, 82, 92, 98, 106, 106, 175, 185, 186, 186, 249, 249, 256, 257, 264, 264, 271, 271, 280, 281, 281, 286, 286, 291, 307, 315, 315, 316, 324, 324, 336, 338, 338, 345], "highest_longitudinal_frequency_at_gamma_cm-1": 355, "frequencies_at_zone_boundary_cm-1": {"q = (1/2, 0, 1/2)": [46, 46, 53, 55, 71, 79, 80, 88, 89, 91, 97, 97, 101, 101, 109, 110, 126, 147, 166, 168, 170, 252, 255, 256, 258, 258, 266, 274, 277, 278, 281, 290, 296, 300, 303, 311, 317, 318, 318, 325, 330, 336, 337, 348, 358], "q = (1/2, 1/2, 0)": [59, 61, 64, 71, 78, 79, 82, 84, 91, 93, 97, 97, 104, 110, 115, 117, 129, 146, 149, 159, 166, 251, 255, 256, 256, 265, 267, 271, 277, 278, 282, 301, 302, 304, 307, 308, 309, 315, 317, 323, 328, 334, 340, 355, 358], "q = (0, 0, 1)": [64, 64, 64, 71, 71, 78, 78, 82, 97, 99, 100, 100, 100, 101, 116, 116, 122, 149, 152, 163, 163, 255, 257, 261, 261, 267, 267, 267, 273, 274, 274, 290, 300, 300, 300, 301, 326, 328, 329, 329, 331, 334, 334, 352, 353]}, "dispersion_cm-1": {"(ζ, 0, 0)": {"ζ = 0": [0, 0, 0, 52, 52, 58, 61, 76, 76, 78, 79, 82, 82, 92, 98, 106, 109, 175, 185, 186, 186, 249, 256, 257, 264, 264, 265, 271, 273, 280, 281, 281, 286, 291, 307, 315, 315, 315, 316, 324, 325, 336, 338, 345, 353], "ζ = 1/2*": [40, 63, 63, 69, 70, 77, 78, 82, 87, 89, 93, 96, 101, 101, 106, 107, 121, 151, 165, 168, 172, 252, 255, 256, 260, 266, 268, 270, 275, 276, 282, 290, 290, 301, 304, 309, 315, 320, 323, 327, 327, 336, 337, 347, 357], "ζ = 1": [64, 64, 64, 71, 71, 78, 78, 82, 97, 99, 100, 100, 100, 101, 116, 116, 122, 149, 152, 163, 163, 255, 257, 261, 261, 267, 267, 267, 273, 274, 274, 290, 300, 300, 300, 301, 326, 328, 329, 329, 331, 334, 334, 352, 353]}, "(ζ, ζ, 0)": {"ζ = 0": [0, 0, 0, 52, 52, 58, 61, 76, 76, 78, 79, 82, 82, 92, 98, 106, 109, 175, 185, 186, 186, 249, 256, 257, 264, 264, 265, 271, 273, 280, 281, 281, 286, 291, 307, 315, 315, 315, 316, 324, 325, 336, 338, 345, 353], "ζ = 1/4*": [40, 40, 55, 65, 67, 70, 72, 82, 85, 86, 86, 90, 94, 94, 103, 109, 114, 163, 172, 173, 178, 251, 255, 256, 260, 266, 268, 269, 276, 276, 282, 289, 292, 297, 307, 313, 315, 315, 316, 324, 326, 337, 338, 351, 355], "ζ = 1/2": [59, 61, 64, 71, 78, 79, 82, 84, 91, 93, 97, 97, 104, 110, 115, 117, 129, 146, 149, 159, 166, 251, 255, 256, 256, 265, 267, 271, 277, 278, 282, 301, 302, 304, 307, 308, 309, 315, 317, 323, 328, 334, 340, 355, 358]}, "(0, 0, ζ)": {"ζ = 0": [0, 0, 0, 52, 52, 58, 61, 76, 76, 78, 78, 82, 82, 92, 103, 106, 106, 175, 186, 186, 188, 249, 249, 256, 257, 264, 271, 271, 279, 281, 281, 286, 286, 291, 291, 315, 315, 316, 324, 324, 333, 336, 338, 338, 355], "ζ = 1/2*": [40, 40, 61, 64, 64, 65, 79, 80, 81, 81, 90, 93, 93, 96, 107, 108, 108, 165, 173, 176, 176, 254, 254, 255, 261, 263, 268, 268, 274, 278, 278, 289, 293, 293, 297, 306, 321, 324, 326, 326, 330, 337, 337, 346, 354], "ζ = 1": [64, 64, 64, 71, 71, 78, 78, 82, 97, 99, 100, 100, 100, 101, 116, 116, 122, 149, 152, 163, 163, 255, 257, 261, 261, 267, 267, 267, 273, 274, 274, 290, 300, 300, 300, 301, 326, 328, 329, 329, 331, 334, 334, 352, 353]}}, "density_of_states": {"bin_width_cm-1": 20, "percent_of_modes": [0, 1, 4, 9, 15, 7, 1, 3, 6, 0, 0, 0, 9, 11, 8, 10, 11, 5]}, "mean_frequency_cm-1": 205, "mean_frequency_by_element_cm-1": {"Zn": 145, "In": 128, "S": 262}, "debye_temperature_of_the_mean_frequency_K": 394, "widest_gap_cm-1": 61, "branch_groups": [{"branches": 17, "range_cm-1": [0, 130], "kinetic_energy_percent": {"Zn": 53, "In": 25, "S": 22}}, {"branches": 4, "range_cm-1": [142, 188], "kinetic_energy_percent": {"Zn": 75, "In": 16}}, {"branches": 24, "range_cm-1": [249, 358], "kinetic_energy_percent": {"S": 83, "Zn": 13}}], "zero_point_energy_meV_per_atom": 38.2, "vibrational_free_energy_meV_per_atom": {"50 K": 38, "100 K": 34, "200 K": 17, "298 K": -10, "600 K": -135, "1000 K": -359}, "vibrational_entropy_J_per_K_mol_atoms": {"50 K": 3.6, "100 K": 10.3, "200 K": 22.1, "298 K": 30.7, "600 K": 47.3, "1000 K": 59.8}, "isochoric_heat_capacity_J_per_K_mol_atoms": {"50 K": 6.6, "100 K": 13.3, "200 K": 20.3, "298 K": 22.6, "600 K": 24.3, "1000 K": 24.7}, "isochoric_specific_heat_at_298_K_J_per_g_K": 0.417, "mean_on_site_force_constant_N_per_m": {"Zn": 106, "In": 169, "S": 144}, "rms_displacement_along_one_axis_at_298_K_Å": {"Zn": 0.112, "In": 0.103, "S": 0.101}, "rms_displacement_along_one_axis_at_0_K_Å": {"Zn": 0.049, "In": 0.041, "S": 0.051}, "rms_displacement_by_axis_at_298_K_Å": {"Zn": {"c": 0.113, "perpendicular to c": 0.111}, "In": {"c": 0.099, "perpendicular to c": 0.105}, "S": {"c": 0.103, "perpendicular to c": 0.1}}}, "structure": {"cell": {"a": 7.689, "c": 10.97}, "sites": [["Zn", "2a", 0, 0, 0], ["Zn", "8h", 0.2386, 0.7386, 0.25], ["In", "4f", 0, 0.5, 0.0112], ["S", "8i", 0.2282, 0, 0.6255], ["S", "8i", 0.2428, 0, 0.1299]], "relaxed_in": "r²SCAN", "starting_structure": "a calculated one, made by putting other elements into a structure from the Materials Project or the Crystallography Open Database and relaxing it with the learned potential PET-OMat"}, "ground_state": {"method": "r²SCAN", "program": "dft", "energy_above_hull_meV_per_atom": 27, "magnetic_order": "none"}, "notes_on_the_results": {"notes": ["The zone's boundary is listed only where a wave doubles the cell. The softest mode there has 44% of its kinetic energy on Zn, 28% on S and 28% on In, and moves the atoms mostly perpendicular to c."]}, "run_times": {"this_property": ["r²SCAN single point (15 atoms, 4×4×4 k-mesh): 18 s on 4 vCPUs (AMD EPYC).", "r²SCAN single point, 62 runs: from 8 s (15 atoms, 4×4×4 k-mesh) to 52 s (30 atoms, 32 k-points) on 16 vCPUs, summing to 18 min.", "r²SCAN DFPT permittivity and Born charges with their ground state (15 atoms, 75 k-points, further k-points of its own for the field's response): 32 s on 16 vCPUs (AMD EPYC).", "phonopy, phonon spectrum and thermal properties from given force constants (15 atoms): 4 s on 4 vCPUs (AMD EPYC).", "phonopy, phonon density of states from given force constants (15 atoms): 3 s on 4 vCPUs (AMD EPYC).", "phonopy, phonon dispersion from given force constants (15 atoms): 2 s on 4 vCPUs (AMD EPYC).", "Together these used 4.9 vCPU-hours."]}}